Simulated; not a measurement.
{"formula": "CaC2", "space_group": "Immm", "property": "relaxed structure and formation energy", "method": {"name": "r²SCAN", "program": "dft", "known_error": "On alloys and other crystals with few anions or none in our tests, it missed measured formation enthalpies by 0.05 eV per atom and volumes by 1.5% on average. Its competing phases and elements may have used any of our builds. Put on one zero, their energies agreed within 0.13 meV per atom in nine of ten, but about one magnetic run in fifty ended in another state."}, "notes": ["A learned potential took the relaxation's first steps, and DFT finished it. No distortion of lower symmetry was looked for, except any that an order of spins or orbitals brings, so the crystal may be unstable against one.", "The hull is built from a list of measured and predicted phases of these elements, in the same method. Most of those were relaxed by a learned potential and then loosely by DFT, which in a few left the potential's cell as it was.", "The formation energy is relative to fcc Ca and graphite.", "The gap in r²SCAN is typically 20 to 30% too narrow, by our tests."], "structure": {"cell": {"a": 3.779, "b": 4.87, "c": 5.33}, "sites": [["Ca", "2a", 0, 0, 0], ["C", "4h", 0, 0.1282, 0.5]], "relaxed_in": "r²SCAN", "before_relaxation": {"source": "a calculated one from the Materials Project", "space_group": "Immm", "cell": {"a": 3.79, "b": 4.887, "c": 5.36}, "sites": [["Ca", "2a", 0, 0, 0], ["C", "4h", 0, 0.1288, 0.5]]}}, "values": {"formation_energy_eV_per_atom": -0.136, "energy_above_hull_meV_per_atom": 97, "cohesive_energy_eV_per_atom": 5.91, "band_gap_eV": 2.75, "gap_is_direct": false, "least_direct_gap_eV": 2.98, "density_g_per_cm3": 2.17, "volume_Å3_per_atom": 16.35, "magnetic_order": "none", "dimensions_of_bonding": 3, "is_polar": false, "nearest_neighbours_Å": {"C–C": 1.25, "Ca–C": 2.62}, "neighbours": {"Ca": "8 C (4 at 2.62 and 4 at 2.74 Å)", "C": "1 C at 1.25 Å and 4 Ca (2 at 2.62 and 2 at 2.74 Å)"}, "shortest_distances_of_other_pairs_Å": {"Ca–Ca": 3.78}, "lowest_mixture_of_other_formulas": [{"formula": "Ca2C3", "space_group": "C2/m", "share_of_atoms": 0.833, "formation_energy_eV_per_atom": -0.28, "structure_is_from": "our own calculations"}, {"formula": "C", "share_of_atoms": 0.167}], "energy_above_that_mixture_meV_per_atom": 97}, "measured": ["Measured on CaC2 (I4/mmm): density 2.22 g/cm³ (specific gravity).", "Measured on CaC2 (C11 tetragonal, I4/mmm): density 2.22 g/cm³.", "Measured on CaC2 (C11, I4/mmm): formation enthalpy -59.8 kJ/mol (298 K).", "Measured on CaC2 (I4/mmm): formation enthalpy -59.8 kJ/mol (298 K).", "Measured on CaC2 (P-1): volume 16.32 Å³/atom (diffraction)."], "notes_on_the_results": {"notes": ["Through its 8 C, Ca shares edges with 12 Ca.", "Another structure of this formula, one from the Materials Project in space group C2/c, lies 7 meV per atom below the crystal. That structure has a formation energy of −0.143 eV per atom and 16.1 Å³ per atom, and is listed with 6 atoms in its primitive cell. On its own mesh of k-points, that structure's gap is 2.3 eV in r²SCAN. The Materials Project or the COD lists a sample in that space group.", "No moments survive from a start with parallel spins.", "The band gap is indirect, from a point near k = (0, 0.54, 0) to Γ. The least direct gap lies at Γ. Here k is in the reciprocal axes of the conventional cell."]}, "run_times": {"relaxation_and_ground_state": ["The learned potential PET-MAD, first guess at the structure, which DFT may not use (3 atoms): 13 s on 4 vCPUs (AMD EPYC).", "r²SCAN single point, 2 runs (3 atoms): 5 s (192 k-points, spin-polarised) and 5 s (768 k-points) on 4 vCPUs (AMD EPYC).", "r²SCAN relaxation (3 atoms, 192 k-points, 5 steps): 6 s on 4 vCPUs (AMD EPYC).", "r²SCAN single point with band energies, 2 runs (3 atoms, 192 k-points): 4 s (bands at 12 k-points) and 5 s (bands at 195 k-points) on 4 vCPUs (AMD EPYC).", "Together these used 2.5 vCPU-minutes."]}}